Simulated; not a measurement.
{"formula": "C2H6O6Sr", "space_group": "P2_12_12_1", "property": "effective masses", "method": {"name": "r²SCAN+rVV10 without spin–orbit coupling or phonons, as the bare bands' conductivity masses, averaged over each edge's carriers at 300 K", "program": "The DFT code and BoltzTraP2 26.3.1"}, "notes": ["A carrier's mass is the harmonic mean over directions.", "The distance to the next band is the least at one k-point, among the states within 0.1 eV of the edge.", "A density-of-states mass gives the effective density of states at 300 K, and can lie under the conductivity mass where a band isn't parabolic.", "Coordinates of k are in the reciprocal axes of the conventional cell.", "The remaining notes are on the crystal's structure and ground state.", "The gap in r²SCAN+rVV10 is typically 20 to 30% too narrow, by our tests."], "caution": "Some of these results are doubtful; see the notes after them.", "values": {"electron_mass_mₑ": 7.1, "electron_masses_by_direction_mₑ": {"along b": 5.8, "along a": 7.7, "along c": 8.6}, "electron_density_of_states_mass_mₑ": 7.4, "effective_density_of_conduction_states_at_300_K_per_cm3": 5e+20, "conduction_bottom_at": "near k = (0.15, 0, 0)", "distance_to_the_next_conduction_band_eV": 0.0, "hole_mass_mₑ": 22, "hole_masses_by_direction_mₑ": {"along c": 20, "along a": 21, "along b": 25}, "hole_density_of_states_mass_mₑ": 16, "effective_density_of_valence_states_at_300_K_per_cm3": 1.5e+21, "valence_top_at": "near k = (0.15, 0, 0)", "distance_to_the_next_valence_band_eV": 0.0}, "structure": {"cell": {"a": 7.022, "b": 7.232, "c": 11.959}, "sites": [["Sr", "4a", 0.2008, 0.2438, 0.4288], ["H", "4a", 0.0179, 0.7194, 0.416], ["H", "4a", 0.0184, 0.4636, 0.9174], ["H", "4a", 0.1153, 0.0711, 0.665], ["H", "4a", 0.1123, 0.9485, 0.2623], ["H", "4a", 0.1262, 0.4694, 0.6925], ["H", "4a", 0.2089, 0.1218, 0.8338], ["C", "4a", 0.0457, 0.1528, 0.0099], ["C", "4a", 0.2168, 0.5277, 0.1862], ["O", "4a", 0.0307, 0.0892, 0.6], ["O", "4a", 0.0459, 0.9792, 0.0064], ["O", "4a", 0.1135, 0.2562, 0.9351], ["O", "4a", 0.1283, 0.4335, 0.2578], ["O", "4a", 0.1412, 0.618, 0.1084], ["O", "4a", 0.2533, 0.0243, 0.7816]], "relaxed_in": "r²SCAN+rVV10", "starting_structure": "a calculated one from the Materials Project"}, "ground_state": {"method": "r²SCAN+rVV10", "program": "dft", "energy_above_hull_meV_per_atom": 79, "magnetic_order": "none"}, "notes_on_the_results": {"notes": ["The remaining notes are on the crystal's structure and ground state.", "Learned potentials relaxed some other structures of this formula and put them higher, and DFT didn't calculate them, so one may still be lower."], "on_the_method": {"known_error": "We have no test on bands as narrow as its electrons' and holes', whose masses depend strongly on the functional, and whose real carriers often hop as small polarons."}}, "run_times": {"this_property": ["r²SCAN+rVV10 single point with band energies, 7 runs (60 atoms, 18 k-points): from 19 s (bands at 1 k-point) to 3.3 min (bands at 320 k-points) on 16 vCPUs (AMD EPYC), summing to 9.5 min.", "BoltzTraP2, band interpolation and Boltzmann transport (60 atoms, 24 bands, 243 irreducible k-points): 11 s on 4 vCPUs (Intel Xeon).", "Together these used 2.5 vCPU-hours."]}}